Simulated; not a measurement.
{"formula": "Mg6Se5S", "space_group": "C2/m", "property": "lattice thermal conductivity", "of": {"temperature_K": 300}, "method": {"name": "the phonons' Boltzmann equation with three-phonon, four-phonon and isotope scattering, and wave-like tunnelling between branches, on forces from r²SCAN", "program": "The DFT code, phono3py 4.13 and FourPhonon 1.3, with our own scripts for the force constants", "known_error": "In our test of r²SCAN near 300 K on 44 crystals that are bonded in three dimensions, it lay typically 13% above single crystals' measured values and 50% above polycrystals', and one in ten was off by a factor of 2."}, "notes": ["Se and S are ordered here on sites with like surroundings, over which a real sample may mix them at random. The conductivity is the ordered model's. Scattering by disorder is left out, so the disordered alloy's may be several times lower, above all where it mixes unlike masses.", "The conductivity is a mean over directions, for the perfect lattice as it is at 0 K, whether or not that survives to this temperature.", "The force constants were fitted to the forces in 118 randomly displaced supercells, with Born charges found by perturbation theory with r²SCAN.", "The strongest bonds set the cubic forces' share, which says little of a loosely held atom.", "The carriers' medians are weighted by the heat that each mode carries, and that of the free path needn't be the product of the other two. These medians follow whichever modes still carry the heat, so more scattering can raise them.", "Branches are counted from the lowest at each wavevector.", "The phonons' mesh has 810 wavevectors, and a listed mode's share of the heat is that of all its equivalent wavevectors together. The modes nearest Γ also stand for the longer waves that the mesh misses, so their shares, and those of the lowest frequencies, depend on the mesh.", "Tunnelling between branches is in the conductivity, and is left out of the shares of the heat and of the medians.", "The grains' walls are taken to scatter every phonon. The values by axis within one grain have the bulk crystal's tunnelling.", "This cell is nearly made up of copies of a smaller one, whose branches it folds together, so tunnelling's share isn't settled. In our test, on structures that a learned potential relaxed and with its forces, practically pure MgO, Si and AlN in cells of 16 to 64 atoms got 11 to 25% less conductivity than in their own cells, and up to 22% of it counted as tunnelling, against under 1%.", "An element's sites are numbered in the order in which the structure lists them.", "Wavevectors q are in the reciprocal axes of the conventional cell.", "The remaining notes are on the crystal's structure and ground state.", "The gap in r²SCAN is typically 20 to 30% too narrow, by our tests."], "values": {"conductivity_W_per_m_K": 4.8, "conductivity_by_axis_W_per_m_K": {"a": 5.3, "b": 4.1, "c": 5.1}, "principal_conductivities_W_per_m_K": [4.1, 4.8, 5.4], "isotopically_pure_conductivity_W_per_m_K": 4.9, "conductivity_in_100_nm_grains_W_per_m_K": 2.9, "conductivity_by_axis_within_one_100_nm_grain_W_per_m_K": {"a": 2.9, "b": 2.8, "c": 2.9}, "frequency_below_which_heat_is_carried_in_100_nm_grains_cm-1": {"50%": 81, "90%": 165}, "percent_of_heat_by_the_lowest_three_branches_in_100_nm_grains": 64, "lattice_thermal_diffusivity_mm2_per_s": 2.5, "isochoric_heat_capacity_MJ_per_m3_K": 1.94, "heat_carriers": {"median_free_path_nm": 42, "median_speed_km_per_s": 3.3, "median_lifetime_ps": 14, "percent_of_heat_capacity_that_carries_half_the_heat": 0.5}, "frequency_below_which_heat_is_carried_cm-1": {"50%": 54, "90%": 132}, "percent_of_heat_by_frequency_cm-1": {"0 to 25": 15, "25 to 50": 33, "50 to 75": 17, "75 to 100": 15, "100 to 125": 8, "125 to 150": 5, "150 to 175": 1, "175 to 200": 0, "200 to 225": 1, "over 225": 5}, "percent_of_heat_by_branch": {"1": 18, "2": 37, "3": 23, "4": 2, "5": 1, "6": 1, "7 to 36": 16}, "modes_that_carry_the_most_heat": [{"branch": 1, "at": "q = (1/9, 0, −1/9)", "equivalent_wavevectors": 2, "frequency_cm-1": 23, "speed_km_per_s": 3.3, "lifetime_ps": 290, "percent_of_heat": 5.7}, {"branch": 2, "at": "q = (1/9, 0, −1/9)", "equivalent_wavevectors": 2, "frequency_cm-1": 24, "speed_km_per_s": 3.4, "lifetime_ps": 280, "percent_of_heat": 5.6}, {"branch": 2, "at": "q = (1/9, 1/5, 0)", "equivalent_wavevectors": 4, "frequency_cm-1": 29, "speed_km_per_s": 3.4, "lifetime_ps": 130, "percent_of_heat": 4.4}, {"branch": 3, "at": "q = (1/9, 0, 0)", "equivalent_wavevectors": 2, "frequency_cm-1": 34, "speed_km_per_s": 5.7, "lifetime_ps": 77, "percent_of_heat": 4.3}, {"branch": 3, "at": "q = (0, 0, 1/9)", "equivalent_wavevectors": 2, "frequency_cm-1": 35, "speed_km_per_s": 5.8, "lifetime_ps": 69, "percent_of_heat": 4.0}, {"branch": 2, "at": "q = (1/9, 1/5, 1/9)", "equivalent_wavevectors": 4, "frequency_cm-1": 39, "speed_km_per_s": 3.1, "lifetime_ps": 110, "percent_of_heat": 2.7}, {"branch": 2, "at": "q = (0, 1/5, 0)", "equivalent_wavevectors": 2, "frequency_cm-1": 21, "speed_km_per_s": 3.5, "lifetime_ps": 100, "percent_of_heat": 2.3}, {"branch": 2, "at": "q = (1/9, 0, 1/9)", "equivalent_wavevectors": 2, "frequency_cm-1": 34, "speed_km_per_s": 3.4, "lifetime_ps": 150, "percent_of_heat": 2.3}], "heat_capacity_weighted_anharmonic_linewidth_percent_of_frequency": 3.2, "cubic_forces_at_classical_thermal_displacements_percent_of_harmonic": 20, "four_phonon_percent_of_heat_carrying_phonons_scattering": 11, "tunnelling_percent_of_conductivity": null}, "structure": {"cell": {"a": 6.65, "b": 11.519, "c": 6.648, "beta": 109.47}, "sites": [["Mg", "4i", 0.2573, 0, 0.7463], ["Mg", "8j", 0.2447, 0.3375, 0.7469], ["Se", "2a", 0, 0, 0], ["Se", "4g", 0, 0.3331, 0], ["Se", "4h", 0, 0.1669, 0.5], ["S", "2d", 0, 0.5, 0.5]], "relaxed_in": "r²SCAN", "starting_structure": "a calculated one from the Alexandria database"}, "ground_state": {"method": "r²SCAN", "program": "dft", "energy_above_hull_meV_per_atom": 16, "magnetic_order": "none"}, "notes_on_the_results": {"notes": ["The direction of the lowest principal value lies along b.", "The conductivity would be 12% higher without four-phonon scattering, and 1% higher in the relaxation-time approximation.", "Our own correction for the longest sound waves, which phono3py's mesh samples poorly, gives 14% of the conductivity.", "Tunnelling isn't calculated again for the mean values without four-phonon scattering, with one isotope of each element and in grains, but is held at 0.39 W/(m K).", "By the fitted force constants, the lowest optical mode at Γ is 108 cm⁻¹, moving the atoms mostly along a, with 96% of its kinetic energy on Se (49% on Se3 and 29% on Se1); and the lowest mode of the waves that double the cell, at q = (0, 0, 1/2), is 77 cm⁻¹, moving the atoms mostly along b, with 85% of its kinetic energy on Se (59% on Se2 and 25% on Se1) and 15% on Mg.", "A separate calculation of its harmonic spectrum, by frozen waves, found no imaginary mode at its own wavevectors."]}, "run_times": {"this_property": ["Drawing of randomly displaced supercells: 2 s on 4 vCPUs (AMD EPYC).", "r²SCAN single point, 112 runs: from 8 s (48 atoms, 2×2×2 k-mesh) to 30 s (60 atoms, 12 k-points) on 16 vCPUs, summing to 30 min.", "r²SCAN single point, 10 runs (36 atoms): from 14 s (2×2×2 k-mesh) to 24 s (9 k-points) on 4 vCPUs (AMD EPYC), summing to 3.5 min.", "r²SCAN DFPT permittivity and Born charges with their ground state (12 atoms, 4×4×4 k-mesh, further k-points of its own for the field's response): 27 s on 16 vCPUs (AMD EPYC).", "phono3py and FourPhonon, phonon Boltzmann transport with three-phonon scattering and randomly sampled four-phonon processes, after a fit of force constants to given forces (12 atoms, 810 three-phonon q-points): 5.5 min on 16 vCPUs (AMD EPYC).", "Together these used 9.8 vCPU-hours."]}}